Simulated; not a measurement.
{"formula": "Dy2TiO5", "space_group": "Pnma", "property": "elastic stiffness", "method": {"name": "r²SCAN, from the stresses under strains of about 1% with the atoms relaxed, at 0 K", "program": "our DFT code", "known_error": "In our tests of r²SCAN on semiconductors and insulators without moments, the bulk modulus was typically 6% from the measured one (167 crystals), and the shear modulus 4%, mostly too high (57)."}, "notes": ["The constants are the independent ones, in Voigt's notation, with x along a and y in the plane of a and b.", "The first three moduli are a polycrystal's, as Hill's means of Reuss's and Voigt's bounds, and they give the sound speeds and the Debye temperature. The hydrostatic bulk modulus is a single crystal's, in the limit of zero pressure. The minimum conductivity is Cahill's estimate of what vibrations alone would carry in the same solid fully disordered, at high temperature, and isn't the crystal's.", "An elastically stable crystal can still have unstable vibrations.", "With 4f held in the core, any softening from those electrons' order or their response to a strain is left out. In our tests on 19 such crystals of trivalent lanthanides, eight of them elements, the bulk modulus was typically 4% from the measured one.", "The remaining notes are on the crystal's structure and ground state.", "Dy is calculated as trivalent, with its 4f electrons held in the core, so their moment and levels are left out. Its PAW file is pslibrary's, regenerated with an added f projector that was set by agreement with VASP.", "The gap in r²SCAN is usually too narrow, but the 4f levels that are left out, above all Pr's and Tb's, can really lie inside a wide gap, and make the real one narrower still."], "caution": "The crystal's structure or ground state is in some doubt; see the notes after the results.", "values": {"bulk_modulus_GPa": 152, "shear_modulus_GPa": 73.1, "young_modulus_GPa": 189, "poisson_ratio": 0.29, "elastically_stable": true, "elastic_constants_GPa": {"C11": 218, "C12": 96.7, "C13": 105, "C22": 260, "C23": 125, "C33": 249, "C44": 103, "C55": 61.0, "C66": 74.0}, "density_g_per_cm3": 7.04, "hydrostatic_bulk_modulus_GPa": 151, "bulk_modulus_bounds_GPa": [151, 153], "shear_modulus_bounds_GPa": [71.7, 74.5], "universal_anisotropy_index": 0.21, "bulk_over_shear_modulus": 2.08, "young_moduli_along_x_y_z_GPa": [165, 186, 171], "linear_compressibilities_along_x_y_z_per_TPa": [2.84, 1.89, 1.87], "longitudinal_sound_speed_km_per_s": 5.95, "transverse_sound_speed_km_per_s": 3.22, "mean_sound_speed_km_per_s": 3.59, "debye_temperature_K": 451, "minimum_lattice_thermal_conductivity_W_per_m_K": 1.2}, "structure": {"cell": {"a": 10.326, "b": 3.681, "c": 11.233}, "sites": [["Dy", "4c", 0.1159, 0.25, 0.2237], ["Dy", "4c", 0.1364, 0.25, 0.5559], ["Ti", "4c", 0.1734, 0.25, 0.8809], ["O", "4c", 0.006, 0.25, 0.846], ["O", "4c", 0.2242, 0.25, 0.043], ["O", "4c", 0.2557, 0.25, 0.7297], ["O", "4c", 0.264, 0.25, 0.3836], ["O", "4c", 0.4937, 0.25, 0.105]], "relaxed_in": "r²SCAN", "starting_structure": "a calculated one from the Materials Project"}, "ground_state": {"method": "r²SCAN", "program": "our DFT code", "energy_above_hull_meV_per_atom": 0, "magnetic_order_without_4f_moments": "none"}, "notes_on_the_results": {"notes": ["The remaining notes are on the crystal's structure and ground state.", "Learned potentials relaxed some other structures of this formula and put them higher, and DFT didn't calculate them, so one may still be lower."]}, "run_times": {"this_property": ["Our DFT code, r²SCAN relaxation in a fixed cell for the elastic constants, 7 runs (32 atoms, 60 k-points): from 33 s (3 steps) to 71 s (6 steps) on 16 vCPUs (Intel Xeon), summing to 6.7 min."]}}